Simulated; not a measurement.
{"formula": "Bi6SeO12", "space_group": "R-3", "property": "large polarons", "method": {"name": "r²SCAN, by Fröhlich's model and Feynman's solution of it, from the band masses, the Born charges and the vibrations at Γ", "program": "dft", "known_error": "In our tests on six simple semiconductors and halides, the electrons' coupling lay within 20% of the value that follows from measurements in five (listed by Devreese, arXiv:cond-mat/0004497) and was half of it in CuCl (whose measured phonon we took from memory), and holes, edges of d or f bands and compounds of Pb, Bi or Po weren't tested."}, "notes": ["Spin–orbit coupling is left out. Where an edge is made of the levels of Bi or Se, other than s levels, it can change that carrier's mass severalfold, and the other values change with the mass.", "Masses are in electron masses, at the polar phonons' energy from each band edge, and α is the Fröhlich coupling. The model leaves out short-range forces, which can trap a carrier whatever its α.", "Here k is in the reciprocal vectors of the cell that is given.", "The remaining notes are on the crystal's structure and ground state.", "With spin–orbit coupling a gap in r²SCAN is usually too narrow, so it needn't be nearer the real one than the gap without."], "structure": {"cell": {"a": 10.412, "c": 9.186}, "sites": [["Bi", "18f", 0.0471, 0.2372, 0.6597], ["Se", "3a", 0, 0, 0], ["O", "18f", 0.0363, 0.161, 0.8894], ["O", "18f", 0.0399, 0.203, 0.3922]], "relaxed_in": "r²SCAN", "starting_structure": "a calculated one from the Alexandria database"}, "values": {"electron_frohlich_coupling": 3.13, "electron_polaron_binding_meV": 173, "electron_polaron_mass_m_e": 3.2, "hole_frohlich_coupling": 2.94, "hole_polaron_binding_meV": 162, "hole_polaron_mass_m_e": 3.1, "mean_longitudinal_polar_phonon_meV": 53}, "ground_state": {"method": "r²SCAN", "program": "dft", "energy_above_hull_meV_per_atom": 103, "magnetic_order": "none"}, "notes_on_the_results": {"notes": ["ε∞ is 5.92 and ε₀ is 32.1, and 1/ε∞ − 1/ε₀, as a mean over directions, is 0.137. The longitudinal polar modes that screen most lie between 22 and 80 meV. One mean stands for them only roughly.", "Electrons, at the zone-boundary point k = (0, 1, 0.5): the conductivity mass is 1.2, and α uses ⟨√m⟩² = 1.9. Summed over the polar modes, α is 3.13, and with a mean phonon of 53 meV the length √(ħ/2mω) is 6.2 Å. The polaron is bound by 173 meV, and its mass is 3.2. With the band's anisotropy, the coupling adds to the polaron's mass, to first order, as α = 4.57 would in a round band. By direction and band, the masses run from about 0.47 to 5.1 or more, so one mass stands for them only roughly.", "Holes, at a point near k = (0.86, −0.06, 0.05): the conductivity mass is 1.5, and α uses ⟨√m⟩² = 1.7. Summed over the polar modes, α is 2.94, and with a mean phonon of 53 meV the length √(ħ/2mω) is 6.5 Å. The polaron is bound by 162 meV, and its mass is 3.1. With the band's anisotropy, the coupling adds to the polaron's mass, to first order, as α = 3.53 would in a round band. By direction and band, the masses run from about 0.84 to 5.3 or more, so one mass stands for them only roughly. The band is no ellipsoid, and by a rough estimate its warping could change the polaron's mass by a tenth to a fifth.", "Each band within 0.12 eV of an edge is calculated out to 0.4 Å⁻¹ from it, and interpolated smoothly between the calculated directions. The conductivity mass is from the carriers' mean squared speed in those bands, by Boltzmann's weights. Their kT is set to two fifths of the phonons' energy, so that a parabolic band's current would be carried at that energy.", "For the coupling and the range of masses, a band is taken as a parabola in each direction, which understates α and the polaron's mass where it flattens further out. Where it doesn't reach the phonons' energy, the parabola is fitted where it comes nearest to that, and is rough. In the coupling, a split-off band counts by its Boltzmann factor at 300 K, or is left out if it's over 0.04 eV away and flat in some direction. A polaron's mass is the conductivity mass times the factor that Feynman's whole solution gives for the ellipsoid that best fits its band.", "The remaining notes are on the crystal's structure and ground state.", "Without spin–orbit coupling, a wide gap in r²SCAN of an oxide of Bi is typically within about 10% of the measured edge of absorption."]}, "run_times": {"this_property": ["r²SCAN DFPT Γ-point phonons, permittivity and Born charges with their ground state (19 atoms, 4×4×4 k-mesh, further k-points of its own for the field's response): 3.6 min on 4 vCPUs (Intel Xeon 6975P-C).", "r²SCAN single point with band energies, 2 runs (19 atoms, 54 k-points): 15 s (bands at 77 k-points) and 24 s (bands at 392 k-points) on 16 vCPUs (AMD EPYC).", "r²SCAN single point with band energies (19 atoms, 54 k-points, bands at 169 k-points): 65 s on 4 vCPUs (Intel Xeon).", "Together these used 29 vCPU-minutes."]}}